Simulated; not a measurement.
{"material": "Pt₃Al with Au on 12 of 24 Pt sites", "family": "alloyed compounds of solder joints and wire bonds", "design": {"compound": "Pt3Al", "pad_additive": "Au", "pad_percent": 50, "solder_additive": "none", "solder_percent": 20}, "formula": "Pt3Au3Al2", "started_from": "a structure of the plain compound from a list of calculated crystals, which a learned potential may have relaxed", "space_group_of_that_start": "P4/mbm", "method": "r²SCAN, at 0 K, with the cell and atoms relaxed and without spin–orbit coupling", "check_against_measurements": {"summary": "For plain compounds the change of volume passed its check against diffraction, where differences between two missed by 1.6 percentage points (root mean square, 106 crystals), or 2.1 for those of Fe and Co (19). So did an additive's effect on it in alloys without Fe or Co, missing by 0.8 in 10 series. The heat was compared with calorimetry on 52 crystals, and on 11 additions, whose effects it missed by 3.7 kJ for each mole of atoms, against a bar of 2.5, and the energy above rivals is unchecked.", "properties": {"change of volume": {"bar": "missed, with an error in an additive's effect of 1.01 percentage points in alloys with Fe or Co, the only ones that missed, against a bar of 1 and 1.7 for predicting no change", "least_change_taken_as_resolved": "2.2 percentage points"}, "heat of reaction": {"bar": "missed, with an error in a change of 11 kJ for each mole of atoms, against a bar of 8 and 27 for predicting no change", "least_change_taken_as_resolved": "11.1 kJ/mol of atoms"}}}, "warnings": "The compound is in the lowest of the ordered structures that were tried, which isn't always the one that is known, and it may form only when hot or under pressure. Most measured compounds of Cu, Ni, Fe and Co give out more heat than is calculated, so a positive heat needn't mean that one doesn't form. The rivals are the elements and a list of binary compounds, calculated in the same way, with no solid solutions or ternary compounds. Phonons aren't tested.", "volume_change_on_forming_from_the_solid_elements_percent": -3.49, "heat_of_formation_kJ_per_mole_of_atoms": -49.87, "energy_above_its_rivals_kJ_per_mole_of_atoms": 9.85, "rivals_lowest_mixture_by_shares_of_the_atoms": {"Au": 0.375, "Pt5Al3": 0.5, "PtAl": 0.125}, "largest_move_of_an_atom_on_relaxing_angstrom": 0.23, "largest_strain_of_the_cells_shape_percent": 0.1, "passes_the_test_of_stability": false, "test_of_stability": "On relaxing, no atom moves by over 0.6 Å and the cell's shape strains by at most 12%. The crystal also lies at most 5 kJ for each mole of atoms above its rivals, or, if the compound without additives already lies above its own rivals, at most 5 kJ more than that.", "volume_cubic_angstrom_per_atom": 15.721, "density_g_per_cm3": 16.241, "structure_before_relaxing": {"cell_angstrom": [[-3.9624, 8.0511, 3.9624], [3.9624, -8.0511, 3.9624], [3.9624, 8.0511, -3.9624]], "symbols": ["Al", "Al", "Al", "Al", "Pt", "Au", "Au", "Au", "Pt", "Au", "Au", "Pt", "Au", "Au", "Pt", "Au", "Al", "Al", "Al", "Al", "Pt", "Pt", "Au", "Au", "Pt", "Au", "Au", "Pt", "Pt", "Pt", "Pt", "Pt"], "fractional_positions": [[0.38167, 0.5, 0.88167], [0.61833, -0.0, 0.61833], [0.88167, -0.0, 0.88167], [0.11833, 0.5, 0.61833], [-0.0, 0.75669, 0.75669], [0.12308, 0.5, 0.12308], [0.25, 0.30737, 0.55737], [0.94263, 0.19263, 0.75], [0.5, 0.24331, 0.74331], [0.05737, 0.80737, 0.25], [0.75, 0.69263, 0.44263], [0.24331, 0.74331, 0.5], [0.12308, -0.0, 0.62308], [0.87692, 0.5, 0.87692], [0.25669, 0.25669, 0.0], [0.87692, 0.0, 0.37692], [0.88167, 0.5, 0.38167], [0.11833, 0.0, 0.11833], [0.38167, 0.0, 0.38167], [0.61833, 0.5, 0.11833], [0.5, 0.75669, 0.25669], [0.62308, 0.5, 0.62308], [0.75, 0.30737, 0.05737], [0.44263, 0.19263, 0.25], [-0.0, 0.24331, 0.24331], [0.55737, 0.80737, 0.75], [0.25, 0.69263, 0.94263], [0.74331, 0.74331, -0.0], [0.62308, 0.0, 0.12308], [0.37692, 0.5, 0.37692], [0.75669, 0.25669, 0.5], [0.37692, 0.0, 0.87692]]}, "structure_after_relaxing": {"cell_angstrom": [[-3.9542, 8.0459, 3.9531], [3.9542, -8.0459, 3.9531], [3.9542, 8.0459, -3.9531]], "symbols": ["Al", "Al", "Al", "Al", "Pt", "Au", "Au", "Au", "Pt", "Au", "Au", "Pt", "Au", "Au", "Pt", "Au", "Al", "Al", "Al", "Al", "Pt", "Pt", "Au", "Au", "Pt", "Au", "Au", "Pt", "Pt", "Pt", "Pt", "Pt"], "fractional_positions": [[0.41196, 0.52002, 0.89194], [0.5901, -0.01695, 0.60704], [0.87601, -0.01695, 0.89296], [0.12808, 0.52002, 0.60806], [0.0, 0.75055, 0.75055], [0.1205, 0.5, 0.1205], [0.25383, 0.32072, 0.56689], [0.92966, 0.17966, 0.75], [0.5, 0.24945, 0.74945], [0.07034, 0.82034, 0.25], [0.74617, 0.67928, 0.43311], [0.24242, 0.74895, 0.49347], [0.1205, 0.0, 0.6205], [0.8795, 0.5, 0.8795], [0.24452, 0.25105, -0.00653], [0.8795, 0.0, 0.3795], [0.87192, 0.47998, 0.39194], [0.12399, 0.01695, 0.10704], [0.40991, 0.01695, 0.39296], [0.58804, 0.47998, 0.10806], [0.5, 0.75055, 0.25055], [0.62577, 0.5, 0.62577], [0.74617, 0.31306, 0.06689], [0.43498, 0.18498, 0.25], [0.0, 0.24945, 0.24945], [0.56502, 0.81502, 0.75], [0.25383, 0.68694, 0.93311], [0.75548, 0.74895, 0.00653], [0.62577, 0.0, 0.12577], [0.37423, 0.5, 0.37423], [0.75758, 0.25105, 0.50653], [0.37423, 0.0, 0.87423]]}, "additives_sites": "One ordered arrangement, the lowest that the learned potential PET-MAD found on relaxing candidates. It also gave the starting volume.", "unused_percentage": "Where the design's additive is \"none\", nothing is added, and the percentage beside it has no effect.", "run_times": ["search of arrangements with the learned potential PET-MAD (32 atoms): 155 s on 16 vCPUs (Intel Xeon).", "r²SCAN relaxation of the cell (32 atoms): 325 s on 16 vCPUs (AMD EPYC).", "r²SCAN relaxation of the cell (32 atoms): 177 s on 60 vCPUs (AMD EPYC).", "r²SCAN bands in the DFT code (32 atoms): 42 s on 60 vCPUs (AMD EPYC)."]}